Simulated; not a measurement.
{"formula": "VIrAl2", "space_group": "Fm-3m", "property": "plasma frequency and Fermi velocity", "method": {"name": "r²SCAN", "program": "The DFT code and BoltzTraP2 26.3.1", "known_error": "In our tests on 28 metals, its plasma frequencies missed the measured ones by 13% in the median and were mostly too high, most of all in the magnets Fe and FeSn, at 1.7 and 2.6 times the measured."}, "notes": ["BoltzTraP2 interpolated the bands from 120 irreducible k-points. The sums over the Fermi surface are at 300 K, without spin–orbit coupling. The plasma frequency is Drude's, unscreened. All electrons are taken to have one mean free path λ, which isn't calculated. Correlations that make electrons heavier are left out.", "These are the figures of the magnetic order that is given, and can change much with that order.", "The remaining notes are on the crystal's structure and ground state.", "r²SCAN can give a metal moments that are too large, or that the real one lacks, and can choose the wrong order."], "values": {"plasma_frequency_eV": 5.16, "rms_fermi_velocity_1e5_m_per_s": 6.28, "resistivity_times_mean_free_path_1e-16_ohm_m2": 12.7, "spin_polarisation_of_current_percent": -4}, "structure": {"cell": {"a": 6.069}, "sites": [["V", "4a", 0, 0, 0], ["Ir", "4b", 0.5, 0.5, 0.5], ["Al", "8c", 0.25, 0.25, 0.25]], "relaxed_in": "r²SCAN", "starting_structure": "a calculated one from the Alexandria database"}, "ground_state": {"method": "r²SCAN", "program": "dft", "energy_above_hull_meV_per_atom": 0, "magnetic_order": "ferromagnetic"}, "notes_on_the_results": {"notes": ["The mean plasma frequency is 3.58 eV for the majority spin and 3.72 eV for the minority spin, which add in squares. In these sums the two spins have 0.25 and 0.11 states per eV and atom, with root-mean-square velocities of 5.25 and 8.10 × 10⁵ m/s. With one relaxation time, the current's spin polarisation is 4%, in favour of the minority spin."]}, "run_times": {"this_property": ["r²SCAN single point with band energies, 3 runs (4 atoms, 16×16×16 k-mesh, spin-polarised): from 13 s (bands at 56 k-points) to 19 s (bands at 320 k-points) on 4 vCPUs (AMD EPYC), summing to 45 s.", "BoltzTraP2, band interpolation and Boltzmann transport, 2 runs (4 atoms, 9 bands): 18 s (120 irreducible k-points) and 19 s (56 irreducible k-points) on 4 vCPUs (AMD EPYC).", "Together these used 5.5 vCPU-minutes."]}}